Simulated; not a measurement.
{"reaction": "[SnF₂(H₂O)] + F⁻ ⇌ [SnF₃]⁻ + H₂O", "what": "Binding of F⁻, to give Sn(II) with 3 × fluoride, at a net charge of −1", "ligand": {"name": "fluoride", "as_a_neutral_molecule": "HF", "SMILES_without_its_movable_protons,_and_with_its_donors_numbered": "[F-:1]"}, "about": "An equilibrium in water at 25 °C and infinite dilution, of the sort that decides what wet etches, cleans and polishes dissolve and keep in solution. A complex here has one central atom, and is given in its lowest form found, with whatever number of bound waters that has. Ions and ligands are crossed to fill series, so many of these species would really precipitate, polymerise or react further, or form too slowly to be seen, and none of that is considered.", "series": ["Binding of F⁻, to give M(II) with 3 × fluoride, at a net charge of −1", "Binding of L, with a charge of −1, to give Sn(II) with 3 × L, at a net charge of −1", "Binding of F⁻, to give Sn(II) with n × fluoride, at a net charge of +2 − n"], "method": {"solvent": "There are two models of the water, both inside a continuum. The fuller one gives each solute 12 explicit outer waters, beyond any that are bound to its centre. The other has no outer waters. The continuum has no hydrogen bonds, and hydrates small or highly charged ions too weakly, so without outer waters a reaction that neutralises charge is often too favourable by many powers of ten.", "structures": "The learned potential OrbMol-v2, with a cheap continuum and corrections from DFT, searched the number of bound waters, the donors, the protons' places, the shape and the conformation. The lowest forms were then relaxed in B3LYP-D4 by PySCF, in C-PCM water with SMD's radii, with def2-SVP on H to F, def2-TZVP on heavier atoms (less the main groups' f functions), and diffuse functions on N, chalcogens and halogens. They were ranked by their free energy in ωB97M-V, the main method, less 8 kJ/mol for each bound water, which is our estimate of its gain from outer waters. The lowest was given outer waters, as were any close second and any likely form with one or two more bound waters, which may last only among outer ones. The lowest of those was then taken, by that method and the potential's vibrations, or by DFT's own where those were in doubt. It's used in every method. The model with no outer waters uses the form from which that cluster was begun, which needn't be its own lowest. Except under its clusters, a species is described below as it is with no outer waters.", "outer_waters": "The learned potential searched about 250 arrangements of the outer waters on that form, and B3LYP-D4 relaxed the whole of the likeliest cluster in which the solute keeps its protons and ligands. Its vibrations are from one-sided differences of DFT's forces, less the potential's estimate of their anharmonic error. A solute X has the chemical potential of X(H₂O)₁₂, less that of (H₂O)₁₂ at a twelfth of the liquid's concentration. One minimum so stands for the liquid's many arrangements. Bound waters may come off as it relaxes, which leaves more than 12 outer ones, and those further ones are subtracted at water's own chemical potential. The solute's conformation isn't searched again among the waters, so it may keep an inner hydrogen bond that they would really open. A free ligand, or an ion with only water's ligands, usually has the mean of two or three independent searches. Any CCSD(T) value with outer waters is ωB97M-V's, plus what CCSD(T) changes in the reaction without them, in which each proton is for this counted as H₃O⁺ less H₂O. There is none if a species has another form among the waters.", "free_energies": "All methods share the terms for nuclear motion: a rigid rotor with B3LYP-D4's unscaled harmonic vibrations, from differences of its forces, with Grimme's free-rotor entropy for modes under about 100 cm⁻¹. Small imaginary wavenumbers, which waters' nearly free turns often give, count as real. The terms include the spin's multiplicity and the symmetry number, which for a complex and its clusters is that of its donors on the nearest ideal polyhedron, halved if it's chiral and its ligand isn't. A linear complex has the whole molecule's, if that is larger. Other forms, conformers and orbital degeneracy aren't counted. Solutes are at 1 mol/L, and water is the pure liquid.", "energies": "Final energies are single points by PySCF, in the def2-TZVPD basis with density fitting, in SMD's continuum of water at 25 °C, with SMD18's radii for Br and I and at least 2 Å for each metal. Elements past Kr have def2's scalar-relativistic core potentials, and there is no other relativity, no spin–orbit coupling and no counterpoise correction. The second continuum is C-PCM, with 1.2 times the van der Waals radii (1.32 Å for H, and at least 2.4 Å for metals) and no surface tensions. The values in a vacuum are on the same structures. There most ions with two or more negative charges don't bind their last electrons, which only the basis holds in. CCSD(T) is a composite estimate of its basis limit in a vacuum, with ωB97M-V's solvation energy added: Hartree–Fock in quadruple zeta, MP2's correlation extrapolated from triple and quadruple zeta (both by PySCF), and Psi4's DLPNO-CCSD(T) less its local MP2 in triple zeta, with its normal cut-offs, but for a tight one on pairs and looser ones on triples. The bases are jun-cc-pV(n+d)Z for H, B to F and Al to Cl, cc-pwCVnZ for the d block, and aug-cc-pwCVnZ less its highest diffuse shell for the heavier p block, with core potentials from Cu on. The d block's outer cores and the heavier p block's d shells are correlated, and other cores are frozen. On 14 small reactions of ours, the local approximation was 0.014 eV (0.6% of their mean size) from canonical CCSD(T) on average, and at most 0.04 eV (3%), and bound every complex a little too weakly.", "water": "With outer waters, a water molecule's chemical potential is the step from (H₂O)₁₂ to (H₂O)₁₃, by the means of about 16 searches of each. Without them, it's that of one molecule in the continuum, at 55.34 mol/L.", "properties": "Charges, spins and Wiberg's bond orders are of ωB97M-V's orbitals in SMD, in intrinsic atomic orbitals that are built on the free atoms' Hartree–Fock orbitals. The frontier levels are that calculation's too, where the lowest empty one is often a diffuse state, and the dipole is about the centre of mass.", "tests": "Of 464 species that were searched again with twice the starts, 13 came out over 14 kJ/mol lower with outer waters, which is 2.5 powers of ten in a constant, and 13 as much higher. The largest fall was 25 kJ/mol. Of 925 searches of outer waters on ions that had several, 1 ended over 25 kJ/mol above their middle one, or the lower of two. Such a stray is left out, but wouldn't be noticed in a complex with a ligand, which nearly always has only one. In 189 reactions with no outer waters, ωB97M-V/def2-QZVPPD was 2.9 kJ/mol from the main method on average (4.2% of their free energies' mean size). In 189 reactions with no outer waters, ωB97M-V by Psi4 was 0.9 kJ/mol from the main method on average (1.3% of their free energies' mean size).", "runs": "The runs below include those on rival forms, whose warnings needn't apply to the forms that are used."}, "results": [{"model": "with 12 outer waters", "equation": "[SnF₂(H₂O)] + F⁻ ⇌ [SnF₃]⁻ + H₂O", "known_error": "Against 553 binding constants that were measured, or follow from measured constants, ωB97M-V's values with 12 outer waters were 2.5 powers of ten off on average (50% of their mean size), with a mean error of +1.8. The other methods' average misses were: PBE0-D3(BJ) 3.3, r²SCAN-D4 2.9, CCSD(T) 2.5 (on 131). Between like-charged cases that differ only in the ion or the ligand, the 2741 changes were off by 67% of their measured mean size, and 92% of the 1754 of a power of ten or more had the right sign. Within one oxidation state, the 2708 changes were off by 67% of their measured mean size, and 92% of the 1736 of a power of ten or more had the right sign. The check of ωB97M-V, whose marks were 2 powers of ten, 50% and 85%, was missed. For the 270 with a ligand that we class, like this one, as binding by one donor, the mean error was +0.3, with a standard deviation of 1.9. For the 16 with this case's charges, the mean error was −0.1, with a standard deviation of 2.0. For the 15 with this ion, the mean error was +0.1, with a standard deviation of 3.9. For the 44 with this ligand, the mean error was +0.1, with a standard deviation of 1.5.", "scatter": "Independent searches of one solute's outer waters scatter by about 6 kJ/mol, which here is a standard deviation of about 1.5 in the value.", "log₁₀ K of binding": {"ωB97M-V": 1.9, "PBE0-D3(BJ)": 1.0, "r²SCAN-D4": 1.1, "CCSD(T)": 2.9}, "agreement": "The 4 methods agree in sign, and span 1.9, or 100% of ωB97M-V's value. They share the structures and the model of the water, whose errors aren't in that spread."}, {"model": "with no outer waters", "equation": "[SnF₂(H₂O)] + F⁻ ⇌ [SnF₃]⁻ + H₂O", "known_error": "Against 553 binding constants that were measured, or follow from measured constants, ωB97M-V's values with no outer waters were 9.3 powers of ten off on average (185% of their mean size), with a mean error of +9.3. The other methods' average misses were: PBE0-D3(BJ) 10.0, r²SCAN-D4 10.1, LC-ωPBE-D3(BJ) 10.4, CCSD(T) 9.1 (on 188). Between like-charged cases that differ only in the ion or the ligand, the 2741 changes were off by 121% of their measured mean size, and 93% of the 1754 of a power of ten or more had the right sign. Within one oxidation state, the 2708 changes were off by 120% of their measured mean size, and 93% of the 1736 of a power of ten or more had the right sign. The check of ωB97M-V, whose marks were 2 powers of ten, 50% and 85%, was missed. For the 270 with a ligand that we class, like this one, as binding by one donor, the mean error was +6.9, with a standard deviation of 5.1. For the 16 with this case's charges, the mean error was +8.7, with a standard deviation of 4.2. For the 15 with this ion, the mean error was +10.8, with a standard deviation of 7.8. For the 44 with this ligand, the mean error was +14.4, with a standard deviation of 3.7.", "log₁₀ K of binding": {"ωB97M-V": 16.7, "PBE0-D3(BJ)": 16.6, "r²SCAN-D4": 17.8, "LC-ωPBE-D3(BJ)": 16.5, "CCSD(T)": 17.8}, "agreement": "The 5 methods agree in sign, and span 1.3, or 8% of ωB97M-V's value. They share the structures and the model of the water, whose errors aren't in that spread.", "in_another_continuum": {"ωB97M-V in C-PCM": 18.8}}], "free_energy's_parts_kJ_per_mol": {"ωB97M-V energy in a vacuum": -281.2, "ωB97M-V SMD solvation": 183.2, "B3LYP-D4 nuclear motion, with spin and symmetry": 2.8, "total with no outer waters": -95.2, "ωB97M-V change to the model with outer waters": 84.6, "total with 12 outer waters": -10.6}, "species": [{"species": "[SnF₂(H₂O)]", "spin": "singlet", "coordination_number": 3, "shape": "distorted trigonal pyramidal", "bonds_to_the_centre": [{"donor": "F", "B3LYP-D4_lengths_Å": [2.053, 2.053], "ωB97M-V_bond_orders": [0.5, 0.5]}, {"donor": "H₂O", "B3LYP-D4_lengths_Å": [2.37], "ωB97M-V_bond_orders": [0.3]}], "ωB97M-V_charges_e": {"Sn": 1.26, "F, on average": -0.71, "H₂O": 0.16}, "most_positive_proton": {"on": "O", "ωB97M-V_charge_e": 0.437, "B3LYP-D4_bond_length_Å": 0.974}, "ωB97M-V_levels_eV": {"highest filled": -9.903, "lowest empty": 0.668}, "ωB97M-V_dipole_D": 9.49, "ωB97M-V_SMD_solvation_energy_kJ_per_mol": -112.9, "CCSD_T1_diagnostic": 0.0164, "B3LYP-D4_zero_point_energy_kJ_per_mol": 70.2, "symmetry_number": 1, "searched": {"relaxations by the learned potential": 264, "constitutions ranked by DFT": 13, "forms that DFT began to relax": 7}, "other_forms": [{"form": "[SnF₂(H₂O)₂]", "spin": "singlet", "shape": "seesaw", "donors": {"F": 2, "H₂O": 2}, "free_energy_above_it_with_no_outer_waters_kJ_per_mol": {"ωB97M-V": 3.4, "PBE0-D3(BJ)": 4.7, "r²SCAN-D4": 1.5, "LC-ωPBE-D3(BJ)": 6.4}}], "forms_compared_with_outer_waters": {"about": "Each is from its own search, and as DFT left it. Their free energies are by ωB97M-V and the learned potential's vibrations, and are unsure by about 10 kJ/mol. ", "forms": [{"form": "[SnF₂(H₂O)]", "spin": "singlet", "shape": "trigonal pyramidal", "donors": {"F": 2, "H₂O": 1}, "free_energy_kJ_per_mol": 0}, {"form": "[SnF₂(H₂O)₂]", "spin": "singlet", "shape": "seesaw", "donors": {"F": 2, "H₂O": 2}, "free_energy_kJ_per_mol": 19}]}, "its_clusters_with_outer_waters": [{"hydrogen_bonds_given_to_the_outer_waters": 2, "hydrogen_bonds_taken_from_them": 3, "ωB97M-V_charge_on_them_e": 0.04, "B3LYP-D4_bonds_to_the_centre_Å": {"F": [2.085, 2.102], "H₂O": [2.211]}, "ωB97M-V_chemical_potential_less_that_with_no_outer_waters_kJ_per_mol": -11.8}]}, {"species": "F⁻", "spin": "singlet", "ωB97M-V_most_negative_donor's_charge_e": -1.0, "ωB97M-V_levels_eV": {"highest filled": -10.196, "lowest empty": 3.901}, "ωB97M-V_dipole_D": 0.0, "ωB97M-V_SMD_solvation_energy_kJ_per_mol": -358.7, "CCSD_T1_diagnostic": 0.0207, "B3LYP-D4_zero_point_energy_kJ_per_mol": 0.0, "symmetry_number": 1, "its_clusters_with_outer_waters": [{"hydrogen_bonds_given_to_the_outer_waters": 0, "hydrogen_bonds_taken_from_them": 5, "ωB97M-V_charge_on_them_e": -0.36, "ωB97M-V_chemical_potential_less_that_with_no_outer_waters_kJ_per_mol": -73.5}, {"hydrogen_bonds_given_to_the_outer_waters": 0, "hydrogen_bonds_taken_from_them": 4, "ωB97M-V_charge_on_them_e": -0.35, "ωB97M-V_chemical_potential_less_that_with_no_outer_waters_kJ_per_mol": -68.4}, {"hydrogen_bonds_given_to_the_outer_waters": 0, "hydrogen_bonds_taken_from_them": 4, "ωB97M-V_charge_on_them_e": -0.33, "ωB97M-V_chemical_potential_less_that_with_no_outer_waters_kJ_per_mol": -70.5}]}, {"species": "[SnF₃]⁻", "spin": "singlet", "coordination_number": 3, "shape": "trigonal pyramidal", "bonds_to_the_centre": [{"donor": "F", "B3LYP-D4_lengths_Å": [2.079, 2.079, 2.079], "ωB97M-V_bond_orders": [0.47, 0.47, 0.47]}], "ωB97M-V_charges_e": {"Sn": 1.19, "F, on average": -0.73}, "ωB97M-V_levels_eV": {"highest filled": -9.272, "lowest empty": 1.21}, "ωB97M-V_dipole_D": 7.17, "ωB97M-V_SMD_solvation_energy_kJ_per_mol": -257.5, "CCSD_T1_diagnostic": 0.0174, "B3LYP-D4_zero_point_energy_kJ_per_mol": 10.3, "B3LYP-D4_symmetric_stretch_of_the_bonds_to_the_centre_cm⁻¹": 434, "symmetry_number": 3, "searched": {"relaxations by the learned potential": 352, "constitutions ranked by DFT": 7, "forms that DFT began to relax": 10}, "B3LYP-D4_harmonic_wavenumbers_cm⁻¹": "149 153 185 397 397 434", "B3LYP-D4_atoms_Å": "Sn 0.000 0.000 0.000; F -0.036 2.031 -0.441; F -0.892 -0.402 -1.834; F 1.873 -0.147 -0.892", "forms_compared_with_outer_waters": {"about": "Each is from its own search, and as DFT left it. Their free energies are by ωB97M-V and the learned potential's vibrations, and are unsure by about 10 kJ/mol. ", "forms": [{"form": "[SnF₃]⁻", "spin": "singlet", "shape": "trigonal pyramidal", "donors": {"F": 3}, "free_energy_kJ_per_mol": 0}, {"form": "[SnF₃(H₂O)]⁻", "spin": "singlet", "shape": "seesaw", "donors": {"F": 3, "H₂O": 1}, "free_energy_kJ_per_mol": 16}]}, "its_clusters_with_outer_waters": [{"hydrogen_bonds_given_to_the_outer_waters": 0, "hydrogen_bonds_taken_from_them": 6, "ωB97M-V_charge_on_them_e": -0.34, "B3LYP-D4_bonds_to_the_centre_Å": {"F": [2.103, 2.104, 2.107]}, "ωB97M-V_chemical_potential_less_that_with_no_outer_waters_kJ_per_mol": -7.0}], "the_first_cluster's_B3LYP-D4_atoms_Å": "Sn 0.000 0.000 0.000; F -0.385 1.904 -0.810; F -1.817 -0.640 -0.854; F 0.968 -0.494 -1.801; O 3.642 -0.064 -5.231; H 2.734 0.044 -5.615; H 3.766 -1.022 -5.147; O 1.058 2.756 -4.418; H 0.157 2.623 -4.030; H 1.665 2.237 -3.832; O -2.632 4.886 -3.139; H -2.244 5.483 -3.796; H -2.351 5.252 -2.262; O -0.161 -1.180 -4.199; H -1.069 -0.829 -4.035; H 0.304 -0.988 -3.357; O 2.778 1.223 -2.905; H 3.171 0.719 -3.654; H 2.165 0.589 -2.474; O 0.590 4.444 -0.644; H 0.920 4.676 -1.545; H 0.310 3.505 -0.702; O -2.577 -0.058 -3.416; H -2.271 0.878 -3.446; H -2.403 -0.318 -2.487; O -1.825 5.696 -0.657; H -0.922 5.282 -0.602; H -1.674 6.647 -0.553; O -1.398 2.433 -3.246; H -1.076 2.275 -2.330; H -1.860 3.308 -3.218; O 1.456 5.172 -3.179; H 0.823 5.808 -3.546; H 1.321 4.345 -3.708; O 1.073 0.433 -6.054; H 0.595 -0.160 -5.421; H 1.024 1.315 -5.623; O -4.077 0.332 0.309; H -3.278 -0.059 -0.108; H -4.649 -0.427 0.498"}], "run_times": ["a search by a learned potential (OrbMol-v2, with a cheap continuum), with single points by B3LYP-D4 in C-PCM water in PySCF, 3 runs (3 to 12 atoms): 18 to 59 s each on 8 vCPUs (AMD EPYC).", "relaxation of the likeliest forms by B3LYP-D4 in C-PCM water, in PySCF, 5 runs (3 to 12 atoms): 17 to 211 s each on 4 vCPUs (AMD EPYC, Intel Xeon).", "a search by a learned potential (OrbMol-v2, with a cheap continuum), with single points and forces by B3LYP-D4 in C-PCM water in PySCF, 2 runs (10 to 12 atoms): 113 to 119 s each on 8 vCPUs (AMD EPYC).", "vibrations by B3LYP-D4 in C-PCM water, in PySCF, 4 runs (3 to 9 atoms): 5 to 154 s each on 4 vCPUs (AMD EPYC, Intel Xeon).", "def2-TZVPD single points in PySCF, in four functionals in SMD water, and in ωB97M-V also in C-PCM and a vacuum, 7 runs (1 to 9 atoms): 8 to 110 s each on 4 vCPUs (AMD EPYC).", "a search for forms with more bound waters by a learned potential (OrbMol-v2, with a cheap continuum), with single points by B3LYP-D4 in C-PCM water in PySCF, 2 runs (10 to 12 atoms): 20 to 41 s each on 8 vCPUs (AMD EPYC, Intel Xeon).", "a search of outer waters by a learned potential (OrbMol-v2, with a cheap continuum), 8 runs (37 to 48 atoms): 313 to 586 s each on 32 vCPUs (AMD EPYC, Intel Xeon).", "relaxation with outer waters by B3LYP-D4 in C-PCM water, in PySCF, 8 runs (37 to 48 atoms): 219 to 1,410 s each on 16 vCPUs (AMD EPYC, Intel Xeon).", "def2-TZVPD single points in PySCF, in three functionals in SMD water, 4 runs (42 to 48 atoms): 502 to 918 s each on 16 vCPUs (AMD EPYC).", "vibrations with outer waters by B3LYP-D4 in C-PCM water, in PySCF, 5 runs (37 to 42 atoms): 590 to 1,308 s each on 32 vCPUs (AMD EPYC).", "single point by B3LYP-D4 in C-PCM water, in PySCF (1 atoms): 10 s on 4 vCPUs (AMD EPYC).", "def2-TZVPD single points in PySCF, in three functionals in SMD water, 4 runs (37 to 40 atoms): 510 to 1,213 s each on 8 vCPUs (AMD EPYC)."]}